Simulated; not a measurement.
{"formula": "AgGaSeS", "space_group": "Cc", "property": "Seebeck coefficient against doping and temperature", "of": {"carriers": "electrons"}, "method": {"name": "Boltzmann equation at a constant relaxation time, on HSE06's bands with spin–orbit coupling, as our own script fitted them to its levels and r²SCAN's", "program": "The DFT code and BoltzTraP2 26.3.1", "known_error": "In our only tests with gaps over 1 eV in r²SCAN, on three oxides and TiCoSb, whose gaps reach 2.2 eV, it fell short of all 14 measured coefficients, typically by a third."}, "notes": ["BoltzTraP2 interpolated the bands from 513 k-points that symmetry leaves distinct, and misses further points near the edges by about 1 meV.", "Each mass is that of one parabolic band with as many electrons and the same conductivity or Seebeck coefficient.", "The values without an axis are for grains of all orientations side by side. In so low a symmetry the axes are the conductivity's principal ones, which are found anew at each doping and temperature.", "While one sign of carrier conducts, the coefficient depends on how the relaxation time changes with energy, and not on its length. The second set of values has scattering in proportion to the density of states, which in doped crystals missed measurements by more, nearly always falling short, and sometimes had the wrong sign.", "The highest power factor is sought among the dopings of 10¹⁷ to 10²¹ per cm³ that give the coefficient the carriers' own sign, and leave the Fermi level within 0.5 eV of the gap.", "Doping only moves the Fermi level in the static crystal's bands, which is crude at 10²¹ per cm³. Phonon drag and polarons are left out, and whether the crystal can be so doped or so heated isn't calculated.", "The remaining notes are on the crystal's structure and ground state.", "r²SCAN puts Cu's and Ag's filled d levels too high, so such a compound's gap is typically 0.6 to 1.1 eV too narrow, and can close."], "caution": "Some of these results are doubtful; see the notes after them.", "structure": {"cell": {"a": 8.315, "b": 8.338, "c": 6.71, "beta": 127.41}, "sites": [["Ag", "4a", 0, 0.1449, 0], ["Ga", "4a", 0.0147, 0.3787, 0.5024], ["Se", "4a", 0.1504, 0.1361, 0.746], ["S", "4a", 0.1206, 0.3995, 0.2571]], "relaxed_in": "r²SCAN", "starting_structure": "a calculated one from the Materials Project"}, "values": {"net_doping_per_cm3": [1e+18, 1e+19, 1e+20, 1e+21], "seebeck_coefficient_microvolt_per_K": {"300 K": [-258, -96, -26, null], "600 K": [-348, -166, -51, null], "900 K": [-404, -215, -76, null]}, "seebeck_coefficient_with_scattering_by_density_of_states_microvolt_per_K": {"300 K": [-210, -61, -8, null], "600 K": [-294, -116, -17, null], "900 K": [-345, -158, -29, null]}, "seebeck_coefficient_by_axis_microvolt_per_K": {"best conducting": {"300 K": [-258, -96, -26, null], "600 K": [-347, -165, -51, null], "900 K": [-403, -214, -76, null]}, "second": {"300 K": [-258, -97, -26, null], "600 K": [-349, -166, -51, null], "900 K": [-404, -215, -76, null]}, "third": {"300 K": [-259, -97, -26, null], "600 K": [-349, -167, -52, null], "900 K": [-405, -216, -77, null]}}, "conductivity_over_relaxation_time_1e18_per_ohm_m_s": {"300 K": [0.17, 1.6, 12, null], "600 K": [0.16, 1.5, 12, null], "900 K": [0.15, 1.4, 11, null]}, "conductivity_over_relaxation_time_by_axis_1e18_per_ohm_m_s": {"best conducting": {"300 K": [0.18, 1.7, 12, null], "600 K": [0.17, 1.6, 12, null], "900 K": [0.16, 1.5, 12, null]}, "second": {"300 K": [0.17, 1.6, 12, null], "600 K": [0.16, 1.5, 12, null], "900 K": [0.15, 1.4, 11, null]}, "third": {"300 K": [0.16, 1.5, 12, null], "600 K": [0.15, 1.5, 11, null], "900 K": [0.14, 1.4, 11, null]}}, "fermi_level_above_the_conduction_band_bottom_eV": {"300 K": [-0.01, 0.1, 0.41, null], "600 K": [-0.08, 0.07, 0.4, null], "900 K": [-0.17, 0.03, 0.38, null]}, "conductivity_mass_in_electron_masses": {"300 K": [0.16, 0.18, 0.24, null], "600 K": [0.18, 0.18, 0.24, null], "900 K": [0.19, 0.2, 0.25, null]}, "seebeck_mass_in_electron_masses": {"300 K": [0.16, 0.16, 0.18, null], "600 K": [0.16, 0.16, 0.19, null], "900 K": [0.17, 0.17, 0.19, null]}, "highest_power_factor_over_relaxation_time_1e10_W_per_m_K2_s": {"300 K": 1.6, "600 K": 4.3, "900 K": 7.7}, "doping_at_that_power_factor_per_cm3": {"300 K": 5e+18, "600 K": 2e+19, "900 K": 3e+19}, "seebeck_coefficient_at_that_power_factor_microvolt_per_K": {"300 K": -132, "600 K": -133, "900 K": -137}, "gap_of_these_bands_eV": 1.78}, "ground_state": {"method": "r²SCAN", "program": "dft", "energy_above_hull_meV_per_atom": 3, "magnetic_order": "none"}, "notes_on_the_results": {"notes": ["The bands are r²SCAN's, corrected by a fit to HSE06's own levels at 40 k-points. Near the edges the fit misses a point that is left out of it by about 4 meV, on average.", "The bands have a gap of 1.78 eV, against a gap of 1.18 eV in r²SCAN with spin–orbit coupling.", "Within 0.3 eV of their bottom, the conduction bands have minima at Γ (one valley).", "A null Seebeck coefficient at one doping is where the Fermi level would lie over 0.5 eV beyond the gap, which wasn't calculated."]}, "run_times": {"this_property": ["r²SCAN+SOC single point with band energies, 8 runs (8 atoms, 60 k-points): from 10 s (bands at 10 k-points) to 33 s (bands at 101 k-points) on 16 vCPUs (AMD EPYC), summing to 2.9 min.", "Gaussian-process model of a hybrid's correction to the bands, 3 runs: 3 s each on 4 vCPUs (AMD EPYC), summing to 9 s.", "HSE06+SOC single point with band energies, 2 runs (8 atoms, 3×3×3 k-mesh, light settings): 1.7 min (bands at 12 k-points) and 2.1 min (bands at 18 k-points) on 16 vCPUs (AMD EPYC).", "BoltzTraP2, band interpolation and Boltzmann transport (8 atoms, 10 bands, 513 irreducible k-points): 24 s on 4 vCPUs (AMD EPYC).", "BoltzTraP2, band interpolation and search for valleys (8 atoms, 10 bands, 513 irreducible k-points): 23 s on 4 vCPUs (AMD EPYC).", "Together these used 1.9 vCPU-hours."]}}